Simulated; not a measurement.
{"formula": "Rb4SrBr6", "space_group": "R-3c", "property": "refractive index and optical absorption", "method": {"name": "r²SCAN+rVV10 by independent particles, moved to HSE06's gap, without excitons, local fields, phonons or spin–orbit coupling", "program": "dft", "known_error": "In our tests on 54 crystals with direct gaps over 1.2 eV, it missed the refractive index measured below the gap by 3% on average, while Abbe numbers were about a quarter too high, and absorption near the edge was often only half the measured."}, "notes": ["The onsets rest on HSE06's gap, which is too narrow in such halides, and leave out excitons, which lower a real edge and so take back part of that error. In our tests on five, that gap lay from 1.5 eV under the measured edge of absorption to 0.3 above it.", "The remaining notes are on the crystal's structure and ground state.", "The gap of a halide in r²SCAN+rVV10 is typically 25 to 35% too narrow, by our tests."], "caution": "Some of these results are doubtful; see the notes after them.", "structure": {"cell": {"a": 13.23, "c": 16.452}, "sites": [["Rb", "6a", 0, 0, 0.25], ["Rb", "18e", 0.378, 0, 0.25], ["Sr", "6b", 0, 0, 0], ["Br", "36f", 0.032, 0.1986, 0.3936]], "relaxed_in": "r²SCAN+rVV10", "starting_structure": "a calculated one from the Alexandria database"}, "values": {"refractive_index_at_long_wavelengths": 1.66, "electronic_permittivity": 2.74, "refractive_index_at_589_nm": 1.68, "refractive_index_at_589_nm_by_polarisation": {"across c": 1.68, "along c": 1.69}, "birefringence_at_long_wavelengths": 0.006, "birefringence_at_589_nm": 0.006, "abbe_number": 37, "onset_of_direct_absorption_at_1_per_μm_eV": 5.53, "onset_above_band_gap_eV": 0.04, "onset_of_direct_absorption_at_10_per_μm_eV": 6.43, "direct_absorption_at_589_nm_per_μm": 0, "efficiency_of_an_ideal_solar_cell_0.5_μm_thick_by_direct_absorption_percent": 0.0}, "ground_state": {"method": "r²SCAN+rVV10", "program": "dft", "energy_above_hull_meV_per_atom": 10, "magnetic_order": "none"}, "notes_on_the_results": {"notes": ["Every transition is moved up by 0.63 eV, which makes the least direct gap 5.50 eV, as in HSE06. That is also its band gap, to within 0.02 eV.", "The transition across r²SCAN+rVV10's least direct gap, at Γ, is allowed: its Kane energy 2|p|²/m is 4.34 eV, as a mean over polarisations (6.5 across c and 0.00 along c). That is summed over the 2 transitions within about 0.03 eV of the lowest. Another strong transition lies only 0.04 eV higher, and isn't counted.", "The polarisations' onsets lie close together: their spread, from where one reaches 1 per μm to where all do, is 0.08 eV.", "Up to 13 eV, the mean ε₂, smoothed by 0.1 eV, has a peak of 3.8 at 8.9 eV.", "Spin–orbit coupling, which is left out, narrows the least direct gap by 0.17 eV, and may move the onsets by as much."]}, "run_times": {"this_property": ["HSE06 single point with band energies (22 atoms, 2×2×2 k-mesh, bands at 1 k-point): 19 s on 32 vCPUs (Intel Xeon).", "r²SCAN+rVV10 single point with independent-particle optics (22 atoms, 3×3×3 k-mesh, 238 bands, k·p interpolation between the k-points): 2.2 min on 4 vCPUs (Intel Xeon).", "r²SCAN+rVV10 single point with independent-particle optics (22 atoms, 3×3×3 k-mesh, 1 k-point for the optics, 84 empty bands): 62 s on 4 vCPUs (Intel Xeon).", "Together these used 23 vCPU-minutes."]}}